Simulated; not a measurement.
{"formula": "Ba6BiB3S12", "space_group": "P2_1/c", "property": "an insulator's band gap by Slater's half-occupation idea, a semilocal stand-in for GW", "method": {"name": "the DFT-1/2 method, starting from the crystal as relaxed in r²SCAN+rVV10", "program": "VASP 6.6.1; Quantum ESPRESSO 7.5 for the free atoms' tabulated potentials", "run_in": "PBEsol-1/2", "in_general": "Ferreira, Marques and Teles's method (2008) adds to PBEsol the change in an atom's potential on losing half an electron, cut off to give the widest gap. It is self-consistent, without spin–orbit coupling. Against Tran and Blaha's measured gaps (2017), ours average 0.3 eV too wide for 32 semiconductors (at worst 1.0), and too narrow for five wide-gap oxides (0.5), seven wide-gap halides (1.0), and copper(I) oxide and halides (0.9). Quantum ESPRESSO's atomic code gives that change in the potential, and VASP the levels. Our own scripts trim the change, add it to the PAW data, choose the shells and radii, and find the band edges.", "caveats": ["Its base functional and its rule for d shells were kept here partly because the alternatives overshot measured gaps further, and this crystal may have been among those compared."]}, "structure": {"cell": {"a": 12.902, "b": 21.126, "c": 8.367, "beta": 101.57}, "sites": [["Ba", "4e", 0.0115, 0.158, 0.3689], ["Ba", "4e", 0.109, 0.6324, 0.6601], ["Ba", "4e", 0.2638, 0.0822, 0.0638], ["Ba", "4e", 0.2694, 0.0125, 0.5518], ["Ba", "4e", 0.3678, 0.638, 0.4065], ["Ba", "4e", 0.4849, 0.6665, 0.9723], ["Bi", "4e", 0.2604, 0.2451, 0.7392], ["B", "4e", 0.0573, 0.0061, 0.7694], ["B", "4e", 0.2365, 0.7203, 0.0293], ["B", "4e", 0.4711, 0.5316, 0.7339], ["S", "4e", 0.0783, 0.0185, 0.2401], ["S", "4e", 0.0931, 0.0853, 0.7101], ["S", "4e", 0.1104, 0.205, 0.0253], ["S", "4e", 0.1335, 0.7379, 0.3938], ["S", "4e", 0.1653, 0.5477, 0.3485], ["S", "4e", 0.2296, 0.6346, 0.0339], ["S", "4e", 0.2631, 0.1533, 0.4225], ["S", "4e", 0.3365, 0.5571, 0.732], ["S", "4e", 0.3462, 0.7401, 0.6617], ["S", "4e", 0.4093, 0.2061, 0.1149], ["S", "4e", 0.4342, 0.0886, 0.8154], ["S", "4e", 0.4943, 0.5493, 0.206]], "relaxed_in": "r²SCAN+rVV10", "starting_structure": "a measured one from the Crystallography Open Database"}, "values": {"band_gap_in_PBEsol-1/2_in_eV": 3.48, "excess_of_the_least_direct_gap_over_the_band_gap_in_PBEsol-1/2_in_eV": 0.01}, "notes_on_the_results": {"notes": ["Band gap in PBEsol-1/2, by VASP, on the structure that r²SCAN+rVV10 gave: 3.48 eV, indirect, from a point near k = (0.33, 0, −0.33) to the zone-boundary point k = (0.5, 0, 0). At their nearest, the two edges' k-points lie 0.28 Å⁻¹ apart. The least direct gap is 3.49 eV, at the zone-boundary point k = (0.5, 0, 0). Here k is in the reciprocal axes of the conventional cell.", "In plain PBEsol, the valence top's projection on the atoms' orbitals is 92% S p. Half an electron was taken from S 3p.", "The radius was scanned on a coarser k-mesh, where plain PBEsol gives a gap of 2.46 eV. With S 3p's potential cut off at 1.57, 1.83 and 2.14 Å, the gap is 3.42, 3.49 and 3.20 eV, so 1.75 Å was taken, at the peak of a curve through those.", "With the correction, the projection is 86% S p at the valence top, and 46% B p, 27% S p and 16% S d at the conduction bottom.", "Band gap in r²SCAN+rVV10 itself, by our DFT code in the ground state: 2.86 eV, direct, at a point near k = (0.04, 0, −0.12)."]}, "run_times": {"this_calculation": ["VASP, PBEsol-1/2 ground state and band-edge search, with the coarser runs that choose the correction (88 atoms, 6 k-points): 3.4 h on 60 vCPUs (AMD EPYC)."]}}